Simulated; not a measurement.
{"formula": "Y3Sc2In3", "space_group": "Immm", "property": "plasma frequency and Fermi velocity", "method": {"name": "r²SCAN", "program": "The DFT code and BoltzTraP2 26.3.1", "known_error": "In our tests on 28 metals, its plasma frequencies missed the measured ones by 13% in the median and were mostly too high, most of all in the magnets Fe and FeSn, at 1.7 and 2.6 times the measured."}, "notes": ["BoltzTraP2 interpolated the bands from 1163 irreducible k-points. The sums over the Fermi surface are at 300 K, without spin–orbit coupling. The plasma frequency is Drude's, unscreened. All electrons are taken to have one mean free path λ, which isn't calculated. Correlations that make electrons heavier are left out."], "values": {"plasma_frequency_eV": 2.68, "rms_fermi_velocity_1e5_m_per_s": 2.92, "resistivity_times_mean_free_path_1e-16_ohm_m2": 22.1, "lowest_plasma_frequency_eV": 1.73, "highest_plasma_frequency_eV": 3.09, "resistivity_times_mean_free_path_along_best_axis_1e-16_ohm_m2": 17.4, "resistivity_times_mean_free_path_along_worst_axis_1e-16_ohm_m2": 41.0}, "structure": {"cell": {"a": 3.74, "b": 5.21, "c": 21.525}, "sites": [["Y", "2a", 0, 0, 0], ["Y", "4j", 0.5, 0, 0.375], ["Sc", "4i", 0, 0, 0.2397], ["In", "2c", 0.5, 0.5, 0], ["In", "4j", 0.5, 0, 0.1305]], "relaxed_in": "r²SCAN", "starting_structure": "a calculated one from the Alexandria database"}, "ground_state": {"method": "r²SCAN", "program": "dft", "energy_above_hull_meV_per_atom": 79, "magnetic_order": "none"}, "notes_on_the_results": {"notes": ["The plasma frequency is 3.09 eV along a, 3.00 along b and 1.73 along c, with a root mean square of 2.68. On their own k-mesh, these sums have 0.85 states per eV and atom at the Fermi level.", "The resistivity times λ is 17.4 × 10⁻¹⁶ Ω m² along a, 18.6 along b and 41.0 along c, with a harmonic mean of 22.1."]}, "run_times": {"this_property": ["r²SCAN single point with band energies (8 atoms, 288 k-points, bands at 76 k-points): 21 s on 4 vCPUs (AMD EPYC).", "r²SCAN single point with band energies, 6 runs (8 atoms, 288 k-points): from 9 s (bands at 320 k-points) to 20 s (bands at 1,163 k-points) on 16 vCPUs (AMD EPYC), summing to 82 s.", "BoltzTraP2, band interpolation and Boltzmann transport, 4 runs (8 atoms, 7 bands): from 6 s (76 irreducible k-points) to 17 s (1,163 irreducible k-points) on 4 vCPUs (AMD EPYC), summing to 36 s.", "Together these used 26 vCPU-minutes."]}}